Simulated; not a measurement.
{"formula": "CaCo2O4", "space_group": "Cmcm", "property": "relaxed structure and formation energy", "method": {"name": "r²SCAN+U (U = 2.3 eV on Co)", "program": "dft", "known_error": "On oxides and halides with a U in our tests, it missed measured formation enthalpies by 0.03 eV per atom and volumes by 1% on average. Its competing phases and elements may have used any of our builds. Put on one zero, their energies agreed within 0.13 meV per atom in nine of ten, but about one magnetic run in fifty ended in another state."}, "notes": ["A learned potential took the relaxation's first steps, and DFT finished it. No distortion of lower symmetry was looked for, except any that an order of spins or orbitals brings, so the crystal may be unstable against one.", "The hull is built from a list of measured and predicted phases of these elements, in the same method. Most of those were relaxed by a learned potential and then loosely by DFT, which in a few left the potential's cell as it was.", "The energies of the metals with a U, and of O₂, F₂ and Cl₂, each have a shift that is fitted to measured formation enthalpies.", "A label such as O1 counts that element's sites, in the structure's order.", "The formation energy is relative to fcc Ca, Co's fitted energy and O₂'s fitted energy.", "Its gap is called direct or indirect in the zone of the magnetic cell, which is twice as large as the crystal's primitive cell and folds its bands.", "In our tests on oxides, the gap in r²SCAN with a U missed measured ones by 0.5 eV on average, and was about as often too wide as too narrow.", "r²SCAN+U can choose the wrong magnetic order, or give one to a crystal that really has none."], "caution": "Some of these results are doubtful; see the notes after them.", "structure": {"cell": {"a": 3.077, "b": 9.785, "c": 9.667}, "sites": [["Ca", "4c", 0, 0.1076, 0.25], ["Co", "8f", 0, 0.3648, 0.0678], ["O", "4a", 0, 0, 0], ["O", "4c", 0, 0.4294, 0.25], ["O", "8f", 0, 0.2744, 0.6075]], "relaxed_in": "r²SCAN+U (U = 2.3 eV on Co)", "before_relaxation": {"source": "a calculated one from the Materials Project", "space_group": "Cmcm", "cell": {"a": 3.117, "b": 9.897, "c": 9.785}, "sites": [["Ca", "4c", 0, 0.1075, 0.25], ["Co", "8f", 0, 0.3646, 0.0673], ["O", "4a", 0, 0, 0], ["O", "4c", 0, 0.4324, 0.25], ["O", "8f", 0, 0.2726, 0.607]]}}, "values": {"formation_energy_eV_per_atom": -1.773, "energy_above_hull_meV_per_atom": 106, "band_gap_eV": 1.58, "gap_is_direct": false, "least_direct_gap_eV": 1.73, "density_g_per_cm3": 5.06, "volume_Å3_per_atom": 10.39, "magnetic_order": "antiferromagnetic", "kind_of_order_is_decided_in_this_method": false, "net_moment_μB_per_formula_unit": 0.0, "dimensions_of_bonding": 3, "is_polar": false, "nearest_neighbours_Å": {"Co–O": 1.87, "Ca–O": 2.33}, "neighbours": {"Ca": "8 O (2 at 2.33, 4 at 2.37 and 2 at 2.64 Å) [1 more O at 3.15 Å]", "Co": "6 O at 1.87 to 2.13 Å [CoO₆ octahedron, uneven bonds, angles 82 to 95°]", "O1": "4 Co at 2.13 Å and 2 Ca at 2.64 Å", "O2": "2 Co at 1.87 Å (140° apart) and 2 Ca at 2.33 Å", "O3": "3 Co (1 at 1.91 and 2 at 2.09 Å) and 2 Ca at 2.37 Å"}, "shortest_distances_of_other_pairs_Å": {"Co–Co": 2.95, "Ca–Co": 3.07, "Ca–Ca": 3.08}, "lowest_mixture_of_other_formulas": [{"formula": "Ca2Co5O10", "space_group": "P-1", "share_of_atoms": 0.607, "formation_energy_eV_per_atom": -1.722, "structure_is_by_analogy": true}, {"formula": "Co3O4", "space_group": "Fd-3m", "share_of_atoms": 0.25, "formation_energy_eV_per_atom": -1.309, "structure_is_from": "the Materials Project"}, {"formula": "CaO", "space_group": "Fm-3m", "share_of_atoms": 0.143, "formation_energy_eV_per_atom": -3.293, "structure_is_from": "the Materials Project"}], "energy_above_that_mixture_meV_per_atom": 70}, "notes_on_the_results": {"notes": ["Through its 8 O, Ca shares faces with 2 Ca, edges with 10 Co, and corners with 2 Ca and 4 Co. Through its 6 O, Co shares edges with 5 Ca and 5 Co, and corners with 2 Ca and 3 Co (Co–O–Co 140 to 180°).", "The crystal lies 106 meV per atom above another structure of this formula, one from the Materials Project in space group Pmmn. That structure has a formation energy of −1.879 eV per atom and 10.7 Å³ per atom, and is listed with 28 atoms in its primitive cell. On its own mesh of k-points, that structure's gap is 2.8 eV in r²SCAN+U.", "Another structure of this formula, one from the Materials Project in space group Pnma, lies 67 meV per atom below the crystal.", "Occupations of the d shells' natural orbitals, out of 1 for each spin, with U = 2.3 eV on Co: Co, majority 1.00 × 3, 0.99, 0.98 and minority 0.99, 0.44, 0.22, 0.15 × 2.", "The electrons with a U may settle in several states, and this is the lowest that a search found in this cell."]}, "run_times": {"relaxation_and_ground_state": ["The learned potential PET-OMat, first guess at the structure, which DFT may not use (14 atoms): 8 s on 4 vCPUs (Intel Xeon).", "r²SCAN+U single point, 10 runs: from 15 s (14 atoms, 180 k-points, light settings) to 45 s (14 atoms, 180 k-points, spin-polarised, light settings) on 4 vCPUs (Intel Xeon), summing to 5.0 min.", "r²SCAN+U single point, 13 runs (spin-polarised): from 10 s (14 atoms, 180 k-points, light settings) to 28 s (28 atoms, 90 k-points, light settings) on 16 vCPUs (Intel Xeon), summing to 4.3 min.", "r²SCAN+U search for the lowest filling of the orbitals, 3 runs (spin-polarised, light settings): from 44 s (28 atoms, 12 k-points) to 9.7 min (14 atoms, 24 k-points) on 4 vCPUs (Intel Xeon), summing to 12 min.", "r²SCAN+U relaxation, 5 runs: from 18 s (14 atoms, 180 k-points, spin-polarised, 6 steps) to 39 s (28 atoms, 32 k-points, spin-polarised, 7 steps) on 16 vCPUs (Intel Xeon), summing to 2.1 min.", "r²SCAN+U single point with band energies, 3 runs (28 atoms, 126 k-points, spin-polarised): from 21 s (bands at 10 k-points) to 70 s (bands at 72 k-points) on 16 vCPUs (Intel Xeon), summing to 2.1 min.", "Together these used 3.4 vCPU-hours."]}}